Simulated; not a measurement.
{"formula": "CaBiO2Cl", "space_group": "P2_1/m", "property": "effective masses", "method": {"name": "r²SCAN without spin–orbit coupling or phonons, as the bare bands' conductivity masses, averaged over each edge's carriers at 300 K", "program": "The DFT code and BoltzTraP2 26.3.1", "known_error": "Without spin–orbit coupling, masses in compounds of Tl, Pb, Bi, Po or At can be far off, and in our tests on two lead chalcogenides were about four times the measured ones or more."}, "notes": ["A carrier's mass is the harmonic mean over directions.", "The distance to the next band is the least at one k-point, among the states within 0.1 eV of the edge.", "Spin–orbit coupling on its heavy atoms can change the masses markedly.", "Coordinates of k are in the reciprocal axes of the conventional cell.", "The remaining notes are on the crystal's structure and ground state.", "With spin–orbit coupling a gap in r²SCAN is usually too narrow, so it needn't be nearer the real one than the gap without."], "structure": {"cell": {"a": 6.432, "b": 4.106, "c": 7.758, "beta": 104.89}, "sites": [["Ca", "2e", 0.1727, 0.25, 0.4219], ["Bi", "2e", 0.1769, 0.25, 0.9076], ["O", "2e", 0.9725, 0.25, 0.098], ["O", "2e", 0.9906, 0.25, 0.6454], ["Cl", "2e", 0.5593, 0.25, 0.3187]], "relaxed_in": "r²SCAN", "starting_structure": "a calculated one from the Materials Project"}, "values": {"electron_mass_mₑ": 0.93, "electron_masses_by_direction_mₑ": {"along b": 0.56, "at 14° from a": 0.85, "at 14° from the normal to the ab plane": 4.2}, "electron_density_of_states_mass_mₑ": 1.8, "effective_density_of_conduction_states_at_300_K_per_cm3": 6.1e+19, "conduction_bottom_at": "near k = (0.5, 0.37, −0.5)", "distance_to_the_next_conduction_band_eV": 0.38, "hole_mass_mₑ": 2.1, "hole_masses_by_direction_mₑ": {"at 7° from [101]": 1.7, "along b": 2.0, "at 19° from [10−1]": 2.8}, "hole_density_of_states_mass_mₑ": 2.8, "effective_density_of_valence_states_at_300_K_per_cm3": 1.2e+20, "valence_top_at": "near k = (0.16, 0, 0.26)", "distance_to_the_next_valence_band_eV": 0.27}, "ground_state": {"method": "r²SCAN", "program": "dft", "energy_above_hull_meV_per_atom": 0, "magnetic_order": "none"}, "notes_on_the_results": {"notes": ["The remaining notes are on the crystal's structure and ground state.", "Without spin–orbit coupling, a wide gap in r²SCAN of an oxide of Bi is typically within about 10% of the measured edge of absorption."]}, "run_times": {"this_property": ["r²SCAN single point with band energies, 2 runs (10 atoms, 50 k-points): 8 s (bands at 1 k-point) and 12 s (bands at 84 k-points) on 4 vCPUs (AMD EPYC).", "r²SCAN single point with band energies, 4 runs (10 atoms, 50 k-points): from 11 s (bands at 289 k-points) to 15 s (bands at 320 k-points) on 16 vCPUs (AMD EPYC), summing to 53 s.", "BoltzTraP2, band interpolation and Boltzmann transport (10 atoms, 4 bands, 589 irreducible k-points): 9 s on 4 vCPUs (AMD EPYC).", "Together these used 16 vCPU-minutes."]}}